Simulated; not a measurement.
{"material": "amorphous SiO₂/largely crystalline HfO₂ with an oxide layer of Ta, at 10.9×10¹⁴ cations/cm²", "family": "thinner and thicker dipole layers between amorphous silica and largely crystalline hafnia", "design": {"dopant": "Ta", "codopant": null, "share": 50, "cations": 12}, "added_cations_1e14_per_cm2": {"Ta": 10.88}, "method": "Learned potentials made this structure. NEP89 quenched the two films, and PET-MAD relaxed them, and then, with every mass set to 25 u, melted the middle of the stack at 5000 K, held it at 3200 K for 4.5 ps, cooled it to 1400 K in 9 ps and then to 100 K, and relaxed it. r²SCAN at 500 eV (PAW, Γ point, dipole correction) then relaxed it for up to 12 steps, towards 0.12 eV/Å. Atoms tagged 0 stayed where the potentials put them, and those tagged 2 moved as one body. The undoped stacks' and crystalline oxides' values were calculated beforehand in the DFT code, with the same PAW files. A threshold shift is the vacuum step of a blank, which is the same stack with a layer of HfO₂, less this stack's. The blank's layer has as many cations as this one. What HSE06 adds to the blank is taken from a blank with eight. No cell was tested for whether bonds still join the silica to the hafnia.", "check_against_measurements": "At this dose the method failed its check. With La, Al and Y, mean shifts from the blank were 0.37 V off, where predicting no shift gives 0.29, though the three came out in the measured order. From the stack with no layer, which wasn't the check's zero, they were 0.20 V off. The measured values were interpolated or scaled from other doses, and the other elements and quantities are unchecked at this one. Measured with Ta alone, in other stacks: about +0.1 V from a cap of unknown dose (Sato et al., VLSI Symposium 2008).", "limits": "There is no silicon channel, gate metal or fixed charge, and the layer was put at the interface by hand. The potentials have no explicit long-range electrostatics. PET-MAD's energies favour large dipoles more than r²SCAN's do, so it probably exaggerates differences between layers. The slab's free faces can set its gap. The melt's height is fixed by an assumed volume for each oxide, which the added thickness mostly repeats.", "note": "This is one small glass. Its step scatters from glass to glass by 0.6 to 1.2 V, depending on the layer, so only the mean of many is a prediction. A state's shares are as the DFT code divides it among the atoms, and another division would give other shares.", "zero_of_the_shifts": "The blank only adds HfO₂ to HfO₂, which should shift nothing, yet its vacuum step lies 0.41 ± 0.05 V from that of the stack with no layer, for an unknown cause. So the zero of these shifts is unsure by about that much, and those from the blank were mostly more negative than the measured ones. This layer's mean shift is negative from the blank and positive from the stack with no layer, so the calculation doesn't show which way it moves a threshold.", "threshold_shift_of_all_cells_V": {"mean": -0.365, "standard_error": 0.061, "cells": 128, "mean_from_the_stack_with_no_layer": 0.045}, "r2SCAN": {"vacuum_step_hafnia_less_silica_eV": -1.486, "slab_gap_eV": 3.731, "highest_filled_state_shares": {"Si": 0.0, "O": 0.94, "Hf": 0.06, "Ta": 0.01}, "lowest_empty_state_shares": {"Si": 0.01, "O": 0.35, "Hf": 0.02, "Ta": 0.63}, "threshold_shift_V": -1.075, "largest_force_left_eV_per_angstrom": 0.114, "dopants": {"Ta": {"effective_coordination_number": 5.05, "oxygen_bond_angstrom": 1.939, "share_of_its_oxygens_on_Si": 0.22, "share_of_its_oxygens_on_Hf": 0.48}}, "Si_O_Si_bridges": 43, "oxygens_on_one_Si": 10, "O_O_bonds": 0}, "structure_from_the_learned_potentials": {"cell_angstrom": [10.5, 10.5, 31.0], "elements": "Si O O O O O Si Si Si O O Si O O O O Si O Si O O Si Si O O O Si O O Si O O Si Si O Si O Si O O Si Si Si O O O O O Si O O O O O O O O O Si O O O Si O Si O Si O O O Si O Hf Hf Hf O O O O O O O O O O O O Hf Hf Hf O O Hf Hf Hf O Hf Hf O Hf Hf O O O O O Hf O O O Hf Hf O Hf O O O Hf O Hf O O O O O O O O Hf O O O O O O Hf Hf Hf O Hf O O O O O O O Ta O O O O Ta O O O O O O Ta Ta O O Ta O O O O O Ta Ta O O O O O O O Ta Ta Ta O O Ta Ta O", "tags": "111000101110100101011000000101000111100011001001010100101011011010010101222211222112211111121122212121211122111121112212211112222212212122211122111111111111111111111111111111111111111111", "positions_angstrom": [[1.29, 6.192, 11.863], [9.114, 5.373, 9.668], [4.243, 10.078, 9.588], [1.648, 9.165, 5.433], [3.771, 7.743, 5.055], [7.476, 1.032, 5.696], [4.619, 6.236, 14.811], [8.667, 5.42, 8.109], [7.118, 3.306, 12.268], [5.355, 6.082, 16.238], [6.501, 3.579, 10.774], [5.131, 8.196, 5.842], [6.951, 0.452, 14.434], [7.151, 5.95, 7.989], [3.136, 3.356, 6.998], [8.081, 7.113, 13.891], [9.757, 3.975, 6.086], [10.147, 6.004, 12.095], [4.71, 3.02, 6.97], [5.048, 1.082, 16.055], [1.994, 4.072, 9.324], [0.182, 9.459, 6.049], [2.316, 7.725, 5.751], [6.136, 0.165, 7.718], [9.752, 8.157, 5.711], [8.655, 4.036, 7.275], [6.038, 0.501, 6.158], [2.137, 9.927, 11.162], [9.465, 2.635, 5.281], [2.404, 3.495, 10.81], [4.958, 1.707, 6.032], [1.26, 6.576, 5.332], [10.224, 6.617, 5.896], [3.457, 9.067, 10.568], [3.926, 7.717, 14.74], [5.368, 2.649, 10.092], [8.823, 3.746, 16.212], [5.891, 5.716, 7.0], [1.317, 1.88, 8.3], [0.708, 3.971, 6.804], [5.818, 10.37, 9.282], [7.098, 6.268, 12.915], [0.189, 0.71, 8.458], [9.818, 6.382, 7.468], [9.079, 7.935, 10.372], [0.458, 9.828, 7.624], [9.933, 0.17, 5.333], [6.024, 1.166, 10.249], [9.016, 1.282, 6.049], [1.582, 2.151, 11.242], [6.062, 6.858, 5.826], [10.483, 0.419, 10.0], [9.345, 1.273, 7.67], [4.539, 5.926, 7.892], [3.43, 7.693, 9.686], [2.402, 7.455, 7.361], [0.985, 6.726, 10.312], [9.585, 5.311, 5.158], [0.992, 0.63, 11.255], [3.957, 3.019, 10.823], [4.741, 8.423, 7.412], [6.957, 7.184, 11.585], [9.863, 6.528, 10.538], [5.104, 2.772, 8.514], [7.68, 8.517, 10.976], [5.697, 9.625, 5.335], [1.774, 3.389, 7.869], [2.099, 4.755, 11.833], [5.662, 4.224, 6.4], [7.659, 4.77, 12.709], [3.788, 7.325, 8.168], [6.761, 9.157, 9.802], [4.379, 4.527, 25.505], [7.879, 9.779, 25.524], [6.129, 1.862, 24.409], [7.879, 0.747, 24.131], [9.637, 7.42, 22.236], [2.505, 9.971, 21.993], [6.131, 8.485, 25.893], [4.38, 3.274, 23.921], [7.883, 8.529, 23.938], [0.814, 4.548, 15.408], [2.342, 1.366, 18.308], [6.127, 5.674, 25.938], [6.126, 0.428, 25.945], [8.116, 7.484, 20.226], [3.239, 3.653, 16.942], [4.502, 9.099, 18.549], [4.211, 8.909, 21.81], [6.689, 10.416, 16.564], [6.157, 7.403, 22.113], [4.379, 0.746, 24.123], [7.826, 8.77, 21.793], [1.129, 3.41, 21.844], [4.379, 9.781, 25.52], [0.879, 0.748, 24.124], [0.879, 4.528, 25.511], [7.735, 3.373, 21.87], [4.382, 8.526, 23.937], [6.393, 6.056, 20.452], [7.878, 4.526, 25.509], [6.182, 2.055, 22.301], [2.629, 0.431, 25.941], [0.448, 5.083, 21.047], [5.992, 0.081, 18.469], [2.661, 2.014, 22.253], [2.631, 7.117, 24.418], [9.626, 3.235, 25.884], [9.623, 2.289, 22.311], [0.643, 10.242, 20.287], [4.418, 3.586, 21.63], [0.838, 8.775, 21.845], [9.632, 8.487, 25.894], [6.212, 0.923, 20.327], [6.849, 5.517, 18.517], [1.435, 1.98, 15.872], [7.88, 6.002, 24.125], [9.628, 1.865, 24.413], [4.192, 10.392, 13.538], [9.631, 7.118, 24.419], [2.631, 5.675, 25.938], [2.086, 5.24, 18.806], [4.454, 5.367, 20.378], [6.07, 9.894, 21.756], [5.119, 2.523, 20.084], [2.63, 3.235, 25.876], [0.875, 3.275, 23.927], [9.63, 0.43, 25.945], [2.629, 1.864, 24.407], [7.879, 3.275, 23.924], [0.824, 7.489, 20.254], [9.629, 5.675, 25.939], [0.881, 6.0, 24.125], [9.606, 10.056, 22.278], [0.88, 8.525, 23.937], [2.586, 6.152, 20.602], [0.879, 9.782, 25.52], [6.13, 7.117, 24.417], [6.128, 3.233, 25.878], [2.373, 0.935, 20.404], [7.923, 8.625, 16.708], [0.483, 2.156, 20.28], [4.381, 6.0, 24.12], [2.629, 8.487, 25.891], [5.496, 8.691, 16.788], [0.032, 6.948, 15.832], [2.778, 9.372, 17.589], [6.624, 6.937, 17.343], [1.873, 7.333, 12.868], [8.03, 2.094, 20.326], [9.848, 5.882, 18.475], [0.056, 0.175, 17.091], [9.016, 7.889, 15.309], [2.562, 7.431, 22.315], [3.653, 7.934, 20.119], [8.145, 10.178, 20.258], [3.457, 5.153, 14.65], [8.213, 2.1, 12.334], [5.938, 2.775, 13.25], [3.009, 8.785, 13.575], [9.697, 2.011, 16.443], [7.993, 9.676, 12.065], [4.171, 10.435, 20.183], [9.569, 0.843, 20.839], [9.501, 1.648, 14.677], [3.441, 2.433, 14.158], [2.665, 3.109, 20.175], [5.875, 7.656, 19.028], [8.169, 1.201, 17.09], [5.075, 1.349, 14.219], [9.918, 5.196, 16.681], [5.647, 6.14, 13.593], [4.073, 8.546, 11.951], [6.147, 4.615, 21.978], [0.045, 0.402, 12.524], [8.217, 6.209, 16.36], [9.362, 9.507, 14.497], [2.708, 4.712, 22.121], [9.706, 6.361, 20.298], [8.755, 0.486, 13.261], [2.024, 3.426, 18.397], [0.219, 3.428, 17.737], [1.999, 9.782, 14.9], [1.813, 0.186, 16.639], [2.473, 3.632, 15.243], [8.326, 5.044, 20.858]]}, "structure_after_r2SCAN": {"cell_angstrom": [10.5, 10.5, 31.0], "elements": "Si O O O O O Si Si Si O O Si O O O O Si O Si O O Si Si O O O Si O O Si O O Si Si O Si O Si O O Si Si Si O O O O O Si O O O O O O O O O Si O O O Si O Si O Si O O O Si O Hf Hf Hf O O O O O O O O O O O O Hf Hf Hf O O Hf Hf Hf O Hf Hf O Hf Hf O O O O O Hf O O O Hf Hf O Hf O O O Hf O Hf O O O O O O O O Hf O O O O O O Hf Hf Hf O Hf O O O O O O O Ta O O O O Ta O O O O O O Ta Ta O O Ta O O O O O Ta Ta O O O O O O O Ta Ta Ta O O Ta Ta O", "tags": "111000101110100101011000000101000111100011001001010100101011011010010101222211222112211111121122212121211122111121112212211112222212212122211122111111111111111111111111111111111111111111", "positions_angstrom": [[1.329, 6.173, 11.842], [9.137, 5.364, 9.663], [4.26, 10.058, 9.564], [1.648, 9.165, 5.433], [3.771, 7.743, 5.055], [7.476, 1.032, 5.696], [4.726, 6.179, 14.775], [8.667, 5.42, 8.109], [7.184, 3.251, 12.246], [5.515, 6.045, 16.176], [6.549, 3.534, 10.76], [5.131, 8.196, 5.842], [7.048, 0.41, 14.423], [7.151, 5.95, 7.989], [3.136, 3.356, 6.998], [8.101, 7.034, 13.91], [9.757, 3.975, 6.086], [10.185, 6.028, 12.082], [4.71, 3.02, 6.97], [5.142, 0.996, 16.053], [2.009, 4.061, 9.327], [0.182, 9.459, 6.049], [2.316, 7.725, 5.751], [6.136, 0.165, 7.718], [9.752, 8.157, 5.711], [8.655, 4.036, 7.275], [6.038, 0.501, 6.158], [2.161, 9.912, 11.125], [9.465, 2.635, 5.281], [2.432, 3.475, 10.804], [4.958, 1.707, 6.032], [1.26, 6.576, 5.332], [10.224, 6.617, 5.896], [3.476, 9.058, 10.552], [4.052, 7.669, 14.701], [5.391, 2.631, 10.086], [8.944, 3.68, 16.203], [5.891, 5.716, 7.0], [1.317, 1.88, 8.3], [0.708, 3.971, 6.804], [5.835, 10.348, 9.277], [7.164, 6.201, 12.883], [0.189, 0.71, 8.458], [9.818, 6.382, 7.468], [9.121, 7.929, 10.32], [0.458, 9.828, 7.624], [9.933, 0.17, 5.333], [6.029, 1.141, 10.245], [9.016, 1.282, 6.049], [1.621, 2.124, 11.234], [6.062, 6.858, 5.826], [10.493, 0.417, 10.0], [9.345, 1.273, 7.67], [4.539, 5.926, 7.892], [3.44, 7.677, 9.689], [2.402, 7.455, 7.361], [1.029, 6.695, 10.287], [9.585, 5.311, 5.158], [1.023, 0.61, 11.24], [3.988, 3.016, 10.823], [4.741, 8.423, 7.412], [7.036, 7.136, 11.565], [9.904, 6.524, 10.512], [5.104, 2.772, 8.514], [7.721, 8.485, 10.951], [5.697, 9.625, 5.335], [1.774, 3.389, 7.869], [2.115, 4.725, 11.832], [5.662, 4.224, 6.4], [7.751, 4.71, 12.676], [3.788, 7.325, 8.168], [6.777, 9.13, 9.796], [4.524, 4.504, 25.504], [8.024, 9.756, 25.522], [6.274, 1.839, 24.407], [8.024, 0.724, 24.13], [9.778, 7.391, 22.229], [2.654, 9.938, 21.998], [6.276, 8.462, 25.891], [4.525, 3.251, 23.919], [8.028, 8.505, 23.936], [0.912, 4.48, 15.421], [2.453, 1.307, 18.31], [6.272, 5.651, 25.936], [6.271, 0.405, 25.943], [8.252, 7.461, 20.218], [3.328, 3.583, 16.953], [4.629, 9.064, 18.555], [4.366, 8.874, 21.811], [6.803, 10.366, 16.558], [6.296, 7.378, 22.106], [4.524, 0.723, 24.122], [7.966, 8.737, 21.787], [1.27, 3.378, 21.844], [4.524, 9.758, 25.519], [1.024, 0.725, 24.122], [1.024, 4.505, 25.509], [7.874, 3.346, 21.866], [4.526, 8.503, 23.935], [6.524, 6.019, 20.44], [8.023, 4.503, 25.507], [6.329, 2.026, 22.297], [2.774, 0.408, 25.94], [0.566, 5.051, 21.079], [6.136, 0.038, 18.464], [2.803, 1.984, 22.256], [2.776, 7.094, 24.416], [9.77, 3.212, 25.882], [9.766, 2.254, 22.306], [0.793, 10.206, 20.304], [4.564, 3.547, 21.619], [0.99, 8.742, 21.844], [9.777, 8.464, 25.892], [6.361, 0.893, 20.319], [6.974, 5.484, 18.518], [1.516, 1.92, 15.882], [8.025, 5.979, 24.124], [9.773, 1.842, 24.411], [4.286, 10.344, 13.52], [9.776, 7.095, 24.417], [2.776, 5.652, 25.937], [2.196, 5.18, 18.831], [4.583, 5.328, 20.368], [6.211, 9.864, 21.751], [5.295, 2.506, 20.073], [2.775, 3.212, 25.874], [1.019, 3.252, 23.925], [9.775, 0.407, 25.944], [2.774, 1.841, 24.405], [8.024, 3.252, 23.922], [0.964, 7.456, 20.254], [9.774, 5.652, 25.937], [1.026, 5.976, 24.123], [9.752, 10.029, 22.287], [1.024, 8.502, 23.935], [2.726, 6.12, 20.608], [1.024, 9.758, 25.518], [6.275, 7.094, 24.415], [6.273, 3.21, 25.876], [2.522, 0.889, 20.413], [8.022, 8.561, 16.7], [0.636, 2.129, 20.272], [4.525, 5.977, 24.118], [2.774, 8.464, 25.889], [5.6, 8.649, 16.788], [0.129, 6.879, 15.808], [2.899, 9.312, 17.597], [6.737, 6.908, 17.331], [1.947, 7.3, 12.845], [8.18, 2.067, 20.326], [9.981, 5.831, 18.488], [0.178, 0.081, 17.077], [9.104, 7.81, 15.287], [2.704, 7.4, 22.312], [3.79, 7.903, 20.122], [8.294, 10.143, 20.266], [3.548, 5.109, 14.681], [8.279, 2.043, 12.309], [6.015, 2.722, 13.239], [3.095, 8.734, 13.568], [9.821, 1.954, 16.422], [8.044, 9.631, 12.046], [4.321, 10.405, 20.188], [9.716, 0.814, 20.848], [9.587, 1.579, 14.665], [3.534, 2.374, 14.174], [2.825, 3.041, 20.17], [6.005, 7.628, 19.024], [8.309, 1.124, 17.075], [5.164, 1.291, 14.22], [10.022, 5.138, 16.694], [5.693, 6.035, 13.513], [4.123, 8.544, 11.922], [6.283, 4.583, 21.967], [0.106, 0.358, 12.524], [8.338, 6.151, 16.386], [9.42, 9.428, 14.468], [2.844, 4.67, 22.099], [9.84, 6.33, 20.307], [8.81, 0.432, 13.249], [2.117, 3.372, 18.42], [0.303, 3.37, 17.767], [2.113, 9.733, 14.903], [1.934, 0.131, 16.655], [2.572, 3.582, 15.253], [8.454, 5.017, 20.862]]}, "run_times": ["melt and quench of 2 cells with the learned potential PET-MAD, 64 runs (186 atoms): 2,757 to 5,511 s each on 4 vCPUs (AMD EPYC, Intel Xeon).", "r²SCAN relaxation, 128 runs (186 atoms): 140 to 1,916 s each on 16 vCPUs (AMD EPYC, Intel Xeon).", "HSE06 single point, 4 runs (186 atoms): 699 to 1,373 s each on 16 vCPUs (AMD EPYC, Intel Xeon)."]}